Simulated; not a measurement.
{"material": "Hf0.5Zr0.5O2 with Co on 9.38% of the cation sites and compensating vacancies on 4.69% of the O sites, stress-free", "series": ["Hf0.5Zr0.5O2 with 3 X on cation sites and 3 anion vacancies, in a cell of 32 formula units, stress-free: the element X changes", "Hf0.5Zr0.5O2 with n Co on cation sites and n anion vacancies, in a cell of 32 formula units, stress-free: the number n changes", "Fluorite oxides with 3 Co on cation sites and 3 anion vacancies, in a cell of 32 formula units, stress-free: the host changes"], "method": "Plane-wave PAW DFT in our DFT code, with static nuclei, in a neutral periodic cell of 32 formula units, Zr15Hf14Co3O61. Structures were searched with the learned potential PET-MAD, which also proposed the steps, and relaxed on r²SCAN+rVV10's forces at the k-point (¼, ¼, ¼). Values in r²SCAN, PBEsol and LDA are each relaxed again in that functional, on its own lattice, and HSE06's are single points on the r²SCAN+rVV10 structures. Energies, gaps and charges are taken on four k-points that include Γ, after a search for lower electronic states, which also tries spin in the main method, and in the others if the gap is narrow. A gap is between the last filled and the first empty level there, a defect's included. The smooth cutoff is centred at 570 eV, or 510 eV in HSE06. The cell's edges are free and its angles held, but for the monoclinic phase's own. The polar phase's long axis is a, its polar and spacer layers alternate along b, and its polar axis is c. Space groups are those of the pure oxides. Each phase was tested for a plateau by relaxing its atoms further, towards 0.001 eV/Å, and then its cell if they moved, and any fall of over 0.5 meV per formula unit was kept. The cations are in one fixed quasi-random arrangement. The moments of Co start high and parallel, and there is no Hubbard U. The search for lower states seldom changes that order, though opposed moments can lie lower, and by unlike amounts in different structures. Coordinations are Hoppe's effective ones, with their weighted bond lengths. PET-MAD tried each compensating vacancy or guest anion on each site in turn, separately in each stress-free phase. With several such vacancies that reaches only a few of their arrangements, so a phase's lowest one may lie several to tens of meV per formula unit under the one that is given. The search for the tetragonal phase leans against forms in which Hf and Zr lose their eighth bond, and of two searches for a sevenfold phase, one that keeps it whole is preferred to one that half collapses. Two cells' levels are lined up by the mean electrostatic potential at their O atoms. There is no vibrational, surface or interface energy.", "known_errors": ["The checks against measurements give mean differences, for r²SCAN+rVV10 unless another method is named. Our marks were set beforehand. A value's is in brackets, and changes between compositions or stresses have to be within 50% of their size, with 80% going the right way.", "The polar phase's lattice constants, against measured ones of HfO2 with Ce, Y or Zr and of ZrO2: 0.6% off on 16 values (mark 1%). This met our marks.", "The HSE06 gap, against a film of Hf0.5Zr0.5O2: 6% too high on 1 value (mark 10%). This met our marks.", "The tetragonal phase's energy over the monoclinic's at 0 K, against the heats of that change in hot HfO2 and ZrO2: 28% too high on 2 values (mark 30%); the change is 98% off. This missed our marks.", "Whether the dopants with which one lab found a high remanent polarisation (Y, La, Sr, Ba, Nd, Sm and Er) favour polar over monoclinic HfO2, at 6.25%, more than those with a low one (Al, Ga, In, Mg, Co and Ni): 42 of 42 pairs go the right way. This met our marks. The order within either group wasn't tested.", "Which way HfO2's phases move with more Y, Sr, Ba, Mg or Ce, against experiment: 5 of 6 go the right way. This met our marks. The wrong one is Mg's.", "Other dopants weren't checked, nor the effects of vacancies or strain.", "VASP's r²SCAN+rVV10 differs by 6% on 23 energies (of 36 meV per formula unit on average).", "In undoped crystals, on 33 energies (of 47 meV per formula unit on average), the differences from the RPA are 6% for r²SCAN+rVV10, 33% for r²SCAN, 13% for PBEsol, 35% for LDA and 50% for HSE06.", "A doped cell's stress-free phases are searched twice, the second time harder. So a lower form may remain.", "Another quasi-random arrangement of the dopants changed 84 energies between phases by 24% on average, and 28 meV per formula unit at most."], "energy_over_the_polar_phase_meV_per_formula_unit": {"monoclinic (P2₁/c)": {"r²SCAN+rVV10": -34.8, "r²SCAN": -50.8, "PBEsol": -51.1, "LDA": -38.7, "HSE06": -60.7, "methods_agree_on_the_sign": "yes"}, "antipolar orthorhombic (Pbca)": {"r²SCAN+rVV10": -11.0, "r²SCAN": -11.1, "PBEsol": -11.9, "LDA": -11.0, "HSE06": -10.8, "methods_agree_on_the_sign": "yes"}, "tetragonal (P4₂/nmc)": {"r²SCAN+rVV10": -23.3, "r²SCAN": -20.8, "PBEsol": -27.8, "LDA": -36.7, "HSE06": -21.3, "methods_agree_on_the_sign": "yes"}}, "lowest_of_these": {"r²SCAN+rVV10": "monoclinic", "r²SCAN": "monoclinic", "PBEsol": "monoclinic", "LDA": "monoclinic or tetragonal (within 2 meV)", "HSE06": "monoclinic"}, "r²SCAN+rVV10_over_the_polar_phase_in_two_other_quasi_random_arrangements_searched_once_meV_per_formula_unit": [{"monoclinic": -15.7, "antipolar": -17.8, "tetragonal": -34.2}, {"monoclinic": -45.6, "antipolar": -20.7, "tetragonal": -42.8}], "changes": {"from": "Hf0.5Zr0.5O2, stress-free", "the monoclinic (P2₁/c) phase's energy over the polar phase's, in meV per formula unit": {"r²SCAN+rVV10": 4.1, "r²SCAN": 4.9, "PBEsol": 5.3, "LDA": 5.5, "HSE06": 4.9, "methods_agree_on_the_sign": "yes"}, "the antipolar orthorhombic (Pbca) phase's energy over the polar phase's, in meV per formula unit": {"r²SCAN+rVV10": 5.8, "r²SCAN": 1.9, "PBEsol": 2.1, "LDA": 4.9, "HSE06": -0.3, "methods_agree_on_the_sign": "too close to tell"}, "the tetragonal (P4₂/nmc) phase's energy over the polar phase's, in meV per formula unit": {"r²SCAN+rVV10": -77.2, "r²SCAN": -77.2, "PBEsol": -78.3, "LDA": -75.9, "HSE06": -75.5, "methods_agree_on_the_sign": "yes"}, "the polar phase's gap, in eV": {"r²SCAN+rVV10": -3.19, "r²SCAN": -3.13, "PBEsol": -3.86, "LDA": -4.03, "HSE06": -1.95, "methods_agree_on_the_sign": "yes"}, "the polar phase's last filled and first empty levels, in eV": {"HSE06": [1.16, -0.79]}}, "phases": {"polar orthorhombic (Pca2₁)": {"search": "PET-MAD relaxed 363 starts, of which 217 kept this phase, and r²SCAN+rVV10 refined 18.", "r²SCAN+rVV10": {"a_b_c_A": [5.203, 5.042, 5.065], "volume_per_cation_site_A3": 33.22, "by_element": {"Co": {"coordination": 5.2, "bond_A": 2.097, "bader_charge_e": 1.37}, "Hf": {"coordination": 6.4, "bond_A": 2.115, "bader_charge_e": 2.71}, "Zr": {"coordination": 6.6, "bond_A": 2.138, "bader_charge_e": 2.69}, "O": {"coordination": 3.4, "bond_A": 2.125, "bader_charge_e": -1.35}}, "mean_anion_shifts_from_fluorite_A": {"tetragonal_along_a": 0.303, "polar_along_c": 0.229, "antipolar_along_c": 0.232}, "moment_muB": 9.0, "rms_shift_from_the_pure_phase_A": 0.19}, "r²SCAN": {"a_b_c_A": [5.22, 5.054, 5.079]}, "PBEsol": {"a_b_c_A": [5.199, 5.033, 5.056]}, "LDA": {"a_b_c_A": [5.148, 4.993, 5.011]}, "gap_eV": {"r²SCAN+rVV10": 1.39, "r²SCAN": 1.45, "PBEsol": 0.17, "LDA": 0.02, "HSE06": 3.77}, "lowest_sites_found": [{"what": "anion vacancy", "bonded_sites": ["Co", "Hf", "Hf"], "nearest_dopant_A": 2.2, "nearest_vacancy_A": 2.8}, {"what": "anion vacancy", "bonded_sites": ["Co", "Hf", "Zr"], "nearest_dopant_A": 2.0, "nearest_vacancy_A": 3.0}, {"what": "anion vacancy", "bonded_sites": ["Co", "Co", "Hf", "Hf"], "nearest_dopant_A": 2.1, "nearest_vacancy_A": 2.8}]}, "monoclinic (P2₁/c)": {"search": "PET-MAD relaxed 211 starts, of which 211 kept this phase, and r²SCAN+rVV10 refined 17.", "r²SCAN+rVV10": {"a_b_c_A": [5.289, 5.126, 5.14], "angles_deg": [90.0, 90.0, 99.2], "volume_per_cation_site_A3": 34.39, "by_element": {"Co": {"coordination": 5.7, "bond_A": 2.116, "bader_charge_e": 1.37}, "Hf": {"coordination": 6.5, "bond_A": 2.112, "bader_charge_e": 2.71}, "Zr": {"coordination": 6.5, "bond_A": 2.133, "bader_charge_e": 2.67}, "O": {"coordination": 3.4, "bond_A": 2.124, "bader_charge_e": -1.35}}, "moment_muB": 9.0}, "r²SCAN": {"a_b_c_A": [5.306, 5.142, 5.152], "angles_deg": [90.0, 90.0, 99.3]}, "PBEsol": {"a_b_c_A": [5.284, 5.12, 5.139], "angles_deg": [90.0, 90.0, 99.6]}, "LDA": {"a_b_c_A": [5.238, 5.076, 5.097], "angles_deg": [90.0, 90.0, 99.6]}, "gap_eV": {"r²SCAN+rVV10": 2.0, "r²SCAN": 2.06, "PBEsol": 0.71, "LDA": 0.3, "HSE06": 4.16}, "last_filled_and_first_empty_levels'_shifts_from_the_polar_phase_eV": {"HSE06": [-0.2, 0.19]}, "lowest_sites_found": [{"what": "anion vacancy", "bonded_sites": ["Co", "Hf", "Zr"], "nearest_dopant_A": 2.0, "nearest_vacancy_A": 6.2}, {"what": "anion vacancy", "bonded_sites": ["Co", "Hf", "Zr"], "nearest_dopant_A": 2.0, "nearest_vacancy_A": 3.9}, {"what": "anion vacancy", "bonded_sites": ["Co", "Hf", "Hf"], "nearest_dopant_A": 2.1, "nearest_vacancy_A": 3.9}]}, "antipolar orthorhombic (Pbca)": {"search": "PET-MAD relaxed 259 starts, of which 236 kept this phase, and r²SCAN+rVV10 refined 13.", "r²SCAN+rVV10": {"a_b_c_A": [5.186, 5.026, 5.101], "volume_per_cation_site_A3": 33.24, "by_element": {"Co": {"coordination": 5.6, "bond_A": 2.124, "bader_charge_e": 1.38}, "Hf": {"coordination": 6.5, "bond_A": 2.119, "bader_charge_e": 2.72}, "Zr": {"coordination": 6.6, "bond_A": 2.138, "bader_charge_e": 2.68}, "O": {"coordination": 3.4, "bond_A": 2.129, "bader_charge_e": -1.35}}, "moment_muB": 9.0}, "r²SCAN": {"a_b_c_A": [5.199, 5.041, 5.115]}, "PBEsol": {"a_b_c_A": [5.178, 5.021, 5.093]}, "LDA": {"a_b_c_A": [5.133, 4.979, 5.05]}, "gap_eV": {"r²SCAN+rVV10": 1.7, "r²SCAN": 1.73, "PBEsol": 0.43, "LDA": 0.09, "HSE06": 4.25}, "last_filled_and_first_empty_levels'_shifts_from_the_polar_phase_eV": {"HSE06": [-0.16, 0.32]}, "lowest_sites_found": [{"what": "anion vacancy", "bonded_sites": ["Co", "Hf", "Zr"], "nearest_dopant_A": 2.0, "nearest_vacancy_A": 2.8}, {"what": "anion vacancy", "bonded_sites": ["Co", "Hf", "Hf"], "nearest_dopant_A": 2.0, "nearest_vacancy_A": 2.8}, {"what": "anion vacancy", "bonded_sites": ["Hf", "Zr", "Zr"], "nearest_dopant_A": 4.5, "nearest_vacancy_A": 4.7}]}, "tetragonal (P4₂/nmc)": {"search": "PET-MAD relaxed 259 starts, of which 221 kept this phase, and r²SCAN+rVV10 refined 18.", "r²SCAN+rVV10": {"a_b_c_A": [5.148, 5.061, 5.066], "volume_per_cation_site_A3": 32.99, "by_element": {"Co": {"coordination": 4.9, "bond_A": 2.077, "bader_charge_e": 1.36}, "Hf": {"coordination": 6.7, "bond_A": 2.13, "bader_charge_e": 2.73}, "Zr": {"coordination": 6.7, "bond_A": 2.15, "bader_charge_e": 2.69}, "O": {"coordination": 3.5, "bond_A": 2.138, "bader_charge_e": -1.35}}, "moment_muB": 9.0, "rms_shift_from_the_pure_phase_A": 0.28, "share_of_Hf_and_Zr_with_eight_bonds_of_those_that_vacancies_allow": 0.72}, "r²SCAN": {"a_b_c_A": [5.168, 5.074, 5.082]}, "PBEsol": {"a_b_c_A": [5.146, 5.054, 5.066]}, "LDA": {"a_b_c_A": [5.093, 5.01, 5.019]}, "gap_eV": {"r²SCAN+rVV10": 2.0, "r²SCAN": 1.99, "PBEsol": 0.45, "LDA": 0.14, "HSE06": 4.46}, "last_filled_and_first_empty_levels'_shifts_from_the_polar_phase_eV": {"HSE06": [-0.09, 0.61]}, "lowest_sites_found": [{"what": "anion vacancy", "bonded_sites": ["Co", "Hf", "Zr", "Zr"], "nearest_dopant_A": 2.1, "nearest_vacancy_A": 5.7}, {"what": "anion vacancy", "bonded_sites": ["Co", "Hf", "Zr", "Zr"], "nearest_dopant_A": 2.1, "nearest_vacancy_A": 5.7}, {"what": "anion vacancy", "bonded_sites": ["Co", "Hf", "Zr", "Zr"], "nearest_dopant_A": 2.1, "nearest_vacancy_A": 5.7}]}, "non-polar orthorhombic (Pbcn)": {"search": "PET-MAD relaxed 515 starts, of which 58 kept this phase, and r²SCAN+rVV10 refined 12.", "not_found": "In r²SCAN+rVV10 it relaxed to a structure nearer to the tetragonal phase. It ended 0.34 Å rms from the pure tetragonal phase, with 1 atom over 0.7 Å from its sites, and 21% of the way to the antipolar phase. That end lies at -4.7 meV per formula unit from the polar phase."}}, "r²SCAN+rVV10_structure_of_the_polar_phase": {"cell_A": [[10.406, 0.0, 0.0], [0.0, 10.083, 0.0], [0.0, 0.0, 10.13]], "fractional_positions": {"Co": "0.0197 0.9993 0.0121; 0.2382 0.5062 0.2452; 0.5329 0.5104 0.5169", "Hf": "0.0154 0.0091 0.4938; 0.9831 0.2390 0.7466; 0.0029 0.5167 0.5056; 0.9867 0.7376 0.2506; 0.2697 0.2273 0.5019; 0.2554 0.7496 0.5125; 0.4956 0.2463 0.2632; 0.4839 0.2441 0.7511; 0.5125 0.5098 0.9968; 0.4919 0.7458 0.2433; 0.7330 0.0111 0.7512; 0.7670 0.2406 0.9964; 0.7685 0.2417 0.4950; 0.7685 0.7460 0.0000", "Zr": "0.9881 0.2413 0.2376; 0.0187 0.5107 0.0016; 0.9819 0.7519 0.7603; 0.2342 0.0106 0.2472; 0.2270 0.0058 0.7538; 0.2488 0.2375 0.9876; 0.2363 0.5076 0.7399; 0.2618 0.7421 0.9998; 0.5105 0.0113 0.0015; 0.5179 0.9983 0.4987; 0.4855 0.7364 0.7457; 0.7423 0.0107 0.2408; 0.7260 0.5072 0.2489; 0.7346 0.5073 0.7534; 0.7618 0.7408 0.5012", "O": "0.1348 0.1394 0.1233; 0.1221 0.1561 0.3750; 0.1319 0.1402 0.6220; 0.1142 0.1446 0.8697; 0.1012 0.3940 0.1623; 0.0816 0.3967 0.6463; 0.1772 0.4040 0.9070; 0.1276 0.6531 0.1262; 0.1352 0.6175 0.3819; 0.1274 0.6447 0.6292; 0.1164 0.6385 0.8743; 0.0690 0.9098 0.2000; 0.1888 0.9188 0.4333; 0.0664 0.9077 0.6689; 0.1778 0.9009 0.9221; 0.3821 0.1436 0.1312; 0.3778 0.1021 0.3806; 0.3828 0.1056 0.6250; 0.3615 0.1051 0.8773; 0.3431 0.3597 0.3561; 0.3258 0.3434 0.6586; 0.4215 0.3452 0.9264; 0.3828 0.6029 0.1404; 0.3800 0.6063 0.6026; 0.3661 0.6054 0.8715; 0.3267 0.8535 0.1685; 0.4257 0.8193 0.4232; 0.3151 0.8382 0.6808; 0.4344 0.8410 0.9271; 0.6353 0.1480 0.1260; 0.6196 0.1370 0.3752; 0.6340 0.1449 0.6224; 0.6096 0.1455 0.8760; 0.5574 0.4068 0.1690; 0.6576 0.3869 0.4118; 0.5704 0.4074 0.6870; 0.6782 0.4096 0.9314; 0.6322 0.6449 0.1236; 0.6074 0.6377 0.3736; 0.6358 0.6463 0.6307; 0.6156 0.6467 0.8774; 0.5694 0.9133 0.1787; 0.6826 0.9057 0.4251; 0.5636 0.9090 0.6777; 0.6808 0.9154 0.9322; 0.8832 0.1063 0.1170; 0.8711 0.1068 0.3706; 0.8844 0.1059 0.6186; 0.8561 0.1209 0.8612; 0.8235 0.3450 0.1719; 0.9373 0.3487 0.4166; 0.8244 0.3486 0.6620; 0.9299 0.3486 0.9172; 0.8829 0.6026 0.1281; 0.8610 0.6040 0.3769; 0.8830 0.6094 0.6297; 0.8643 0.6091 0.8788; 0.8192 0.8351 0.1829; 0.9405 0.8318 0.4345; 0.8136 0.8443 0.6795; 0.9285 0.8443 0.9311"}}, "run_times": ["one phase's search with PET-MAD, and its r²SCAN+rVV10 relaxations in our DFT code, 20 runs (93 atoms): 1,771 to 15,973 s each on 8 vCPUs (AMD EPYC).", "tighter r²SCAN+rVV10 relaxations of the phases in our DFT code, 12 runs (93 atoms): 169 to 605 s each on 8 vCPUs (AMD EPYC, Intel Xeon).", "r²SCAN+rVV10 single points in our DFT code, with a search for lower electronic states and Bader charges (93 atoms): 1,043 s on 16 vCPUs (AMD EPYC).", "the phases, bands and saddle relaxed again in r²SCAN, in our DFT code, with steps from PET-MAD (93 atoms): 1,575 s on 8 vCPUs (AMD EPYC).", "tighter r²SCAN relaxations of the phases in our DFT code (93 atoms): 1,675 s on 8 vCPUs (Intel Xeon).", "r²SCAN single points in our DFT code, with a search for lower electronic states (93 atoms): 854 s on 16 vCPUs (AMD EPYC).", "the phases, bands and saddle relaxed again in PBEsol, in our DFT code, with steps from PET-MAD (93 atoms): 665 s on 8 vCPUs (AMD EPYC).", "tighter PBEsol relaxations of the phases in our DFT code (93 atoms): 778 s on 8 vCPUs (Intel Xeon).", "PBEsol single points in our DFT code, with a search for lower electronic states (93 atoms): 569 s on 16 vCPUs (AMD EPYC).", "the phases, bands and saddle relaxed again in LDA, in our DFT code, with steps from PET-MAD (93 atoms): 859 s on 8 vCPUs (AMD EPYC).", "tighter LDA relaxations of the phases in our DFT code (93 atoms): 388 s on 8 vCPUs (AMD EPYC).", "LDA single points in our DFT code, with a search for lower electronic states (93 atoms): 738 s on 16 vCPUs (AMD EPYC).", "HSE06 single points in our DFT code, with a search for lower electronic states (93 atoms): 183 s on one H200.", "r²SCAN+rVV10 single points in our DFT code, with a search for lower electronic states, 2 runs (93 atoms): 651 to 755 s each on 16 vCPUs (AMD EPYC)."]}